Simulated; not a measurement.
{"title": "CCl₄ breaking its C–Cl bond, on a free monolayer of MoS₂, with one top S in 16 missing", "sort": "an etchant's dissociation", "process": "chemical etching, by neutral molecules or atoms in a vacuum, with no ions, light or solvent", "equation": "the surface + CCl₄(g) → CCl₃ (near the surface, with no covalent bond to it) + Cl (on 3 Mo)", "notation": "A star marks an atom that is bound to the rest of the solid, a dot a dangling bond, and (g) one molecule or atom in the gas.", "surface": "a free monolayer of MoS₂, with one top S in 16 missing.", "molecules": ["CCl₄, carbon tetrachloride"], "series": [{"series": "A molecule breaks one of its bonds on a bare surface (the surface: a free monolayer of MoS₂, with one top S in 16 missing)", "what_changes": "the etchant", "here": "CCl₄"}, {"series": "A molecule breaks one of its bonds on a bare surface (the etchant: CCl₄)", "what_changes": "the surface and its site", "here": "a free monolayer of MoS₂, with one top S in 16 missing"}], "method": {"slab": "The sheet has the bulk crystal's lattice, and one atom is held so that it can't drift. For this record DFT relaxed all but the 1 held atoms of the slab's 47 (Mo₁₆S₃₁), in a periodic cell of 12.69 by 12.69 Å at 120° (1.40 nm²) that is 22.5 Å high.", "dft": "Plane-wave PAW DFT, with a cutoff of 510 eV (around which the plane waves fade out), a 2×2 mesh of k-points shifted from Γ by 0.5 and 0.5 of a step, Gaussian smearing of 0.01 eV and a dipole correction. Each gas is one molecule in a box, at the same cutoff. Structures were converged on r²SCAN+rVV10's own forces, to 0.03 eV/Å unless a doubt says otherwise, by our optimiser, in which a learned potential only chooses the next point. Each energy is then a single point with a search for lower electronic states, magnetic ones included. The values in HSE06-D3(BJ), rev-vdW-DF2 and RPBE are such single points on r²SCAN+rVV10's structures, and not those methods' own minima or saddles. RPBE has no dispersion term, so can put a state that dispersion binds, as it does a large adsorbed molecule, far too high.", "search": "Paths were searched with the potential PET-MAD (PET-MAD-S 1.6, learned from r²SCAN without spin), with D3(BJ) added. From 8 choices of reacting atoms it relaxed 99 poses with the bonds half made, tried to climb from 11 of them to saddles, and drove the bonds from 10 other starts, and found 12 paths, repeats included. The choices were of these sorts: with only Cl drawn to Mo; with Cl drawn to Mo and C to S; with Cl drawn to Mo and C to Mo. 4 of the lowest paths were then tried in DFT. The record gives one that runs downhill from the gas if there is one, and otherwise the lowest, preferring those without side reactions. Each saddle has a negative curvature in DFT, and was followed down on both sides. A lower path, or another reaction altogether, may exist. Any barrier between the gas and the path's start wasn't searched for in DFT. Beside those counts, a second search from 30 new starts, with another learned potential, offered DFT one further path. The path that is given came from it. The lowest product was sought from poses of the whole gas, and then by 649 relaxations in another learned potential, with the fragments set down at random sites or as in like cases' products. DFT relaxed 4 of the forms that those searches gave. The times that are listed leave out those searches' runs on the potentials.", "zero_point_terms": "They are harmonic, from the vibrations of 10 atoms at and around the reacting bonds, with all the others held.", "warnings": "The optimiser's points go through the program's interface for dynamics, which can warn of a trajectory's energy whenever the search jumps to an unrelated structure. A real change of electronic state at a given structure shows against its single point, and is then listed as a doubt."}, "known_errors": ["This sort of step hasn't been checked against measurements. Where 17 saddles from the same search were set against experiments, mostly for small molecules on silicon and metals, r²SCAN+rVV10's energy from the gas was off by 0.38 eV on average (70% of their mean size), and too low in 16.", "In a random 44 steps with a whole barrier, a harder search from another seed moved that by a mean 0.04 eV (3%), and lowered no highest saddle by over 0.05 eV, but in two it found only a barrier 0.3 or 0.5 eV (5 or 48%) higher. Of eight with a partial or stray path, it lowered one by 1.05 eV (75% of those barriers' mean). Of 11 with no barrier, it gave a saddle in one. ", "Energies are electronic ones, extrapolated to no smearing, with no zero-point, thermal or entropy terms and no spin–orbit coupling. They hold for this slab and coverage, and the slab's size wasn't varied for this case.", "The usual search tries only some starts, at nearby pairs of sites, so for a dissociation it can miss a much easier route, such as an attack from another side or by a farther atom."], "doubts": ["Some of these results are doubtful; see the notes after them."], "reacting_bonds": {"mechanism_searched": "One C–Cl bond parts. The halves were drawn towards open atoms of the surface, but are free to end anywhere, or to part further.", "site_and_mechanism": "with only Cl drawn to Mo", "bonds_to_break": ["Cl49–C48"], "pairs_that_the_search_drew_together": ["Mo20–Cl49"]}, "outcome": "One saddle was found on the path.", "values": [{"quantity": "barrier", "definition": "The energy of the saddle less that of the adsorbed complex. The path itself starts 0.05 eV above the latter, and no barrier between those two was calculated.", "eV": {"r²SCAN+rVV10": 0.41, "HSE06-D3(BJ)": 0.48, "rev-vdW-DF2": 0.31, "RPBE": 0.71}, "agreement": "The slab's 3 methods with dispersion span 0.17 eV, or 41% of r²SCAN+rVV10's value.", "zero_point_term_to_add_eV": {"r²SCAN+rVV10": -0.02}}, {"quantity": "saddle's energy from the gas", "definition": "The energy of the saddle less that of the reactants apart. It's negative where the saddle lies below the gas's level.", "eV": {"r²SCAN+rVV10": 0.0, "HSE06-D3(BJ)": -0.1, "rev-vdW-DF2": -0.07, "RPBE": 0.98}, "agreement": "The slab's 3 methods with dispersion span 0.10 eV.", "zero_point_term_to_add_eV": {"r²SCAN+rVV10": -0.01}}, {"quantity": "reverse barrier", "definition": "The energy of the saddle less that of the path's end.", "eV": {"r²SCAN+rVV10": 0.84, "HSE06-D3(BJ)": 1.12, "rev-vdW-DF2": 0.44, "RPBE": 0.39}, "agreement": "The slab's 3 methods with dispersion span 0.68 eV, or 81% of r²SCAN+rVV10's value.", "zero_point_term_to_add_eV": {"r²SCAN+rVV10": 0.0}}, {"quantity": "largest rise", "definition": "Each method's own largest rise from one state to a later one, between the reactants and the products, among the states that it calculated. In r²SCAN+rVV10 it's from the adsorbed complex to the saddle.", "eV": {"r²SCAN+rVV10": 0.41, "HSE06-D3(BJ)": 0.48, "rev-vdW-DF2": 0.31, "RPBE": 0.98}, "agreement": "The slab's 3 methods with dispersion span 0.17 eV, or 41% of r²SCAN+rVV10's value.", "zero_point_term_to_add_eV": {"r²SCAN+rVV10": -0.02}}, {"quantity": "adsorption energy", "definition": "The energy of the adsorbed complex less that of the reactants apart. It's negative where the gas binds, before it reacts. Only places near the reacting sites were searched.", "eV": {"r²SCAN+rVV10": -0.4, "HSE06-D3(BJ)": -0.58, "rev-vdW-DF2": -0.38, "RPBE": 0.27}, "agreement": "The slab's 3 methods with dispersion agree on the sign, and span 0.20 eV, or 50% of r²SCAN+rVV10's value. RPBE, without dispersion, has the opposite sign to r²SCAN+rVV10.", "zero_point_term_to_add_eV": {"r²SCAN+rVV10": 0.01}}, {"quantity": "reaction energy", "definition": "The energy of the path's end less that of the reactants apart. It's negative where the step releases energy. The product is the minimum in which this path ends, and may not be the lowest.", "eV": {"r²SCAN+rVV10": -0.84, "HSE06-D3(BJ)": -1.22, "rev-vdW-DF2": -0.52, "RPBE": 0.59}, "agreement": "The slab's 3 methods with dispersion agree on the sign, and span 0.70 eV, or 83% of r²SCAN+rVV10's value. RPBE, without dispersion, has the opposite sign to r²SCAN+rVV10.", "zero_point_term_to_add_eV": {"r²SCAN+rVV10": -0.01}}], "rate_constants": {"about": "log₁₀ of rates in s⁻¹ over one saddle at one site, by harmonic transition-state theory. Each takes its method's energies, and r²SCAN+rVV10's quantum vibrations of the atoms that the zero-point terms cover, with those under 50 cm⁻¹ raised to that. The spread is that of the methods with dispersion. It isn't the whole error, since tunnelling, other paths, anharmonic motion and the other atoms' entropy are left out. None is given where a barrier is too low for the theory, or from a molecule that the method binds by under 3kT. They haven't been checked against measurements, and aren't rates of growth or etching.", "tables": [{"of": "From the gas over the saddle. It's for a free site and an ideal gas at 1 Torr, and holds while adsorbed molecules mostly desorb again. None is given where they would mostly fill the site.", "rates": [{"celsius": 25, "log10_per_second": {"r²SCAN+rVV10": 0.7, "HSE06-D3(BJ)": 2.5, "rev-vdW-DF2": 2.0, "RPBE": -15.8}, "spread_in_decades": 1.8}, {"celsius": 250, "log10_per_second": {"r²SCAN+rVV10": 1.2, "HSE06-D3(BJ)": 2.2, "rev-vdW-DF2": 1.9, "RPBE": -8.2}, "spread_in_decades": 1.0}, {"celsius": 600, "log10_per_second": {"r²SCAN+rVV10": 1.6, "HSE06-D3(BJ)": 2.2, "rev-vdW-DF2": 2.0, "RPBE": -4.0}, "spread_in_decades": 0.6}]}, {"of": "From the adsorbed complex over the saddle. The molecule can desorb instead, so this doesn't rank gases by how readily they react.", "rates": [{"celsius": 25, "log10_per_second": {"r²SCAN+rVV10": 5.5, "HSE06-D3(BJ)": 4.3, "rev-vdW-DF2": 7.2, "RPBE": null}, "spread_in_decades": 2.9}, {"celsius": 250, "log10_per_second": {"r²SCAN+rVV10": 8.4, "HSE06-D3(BJ)": 7.7, "rev-vdW-DF2": 9.3, "RPBE": null}, "spread_in_decades": 1.6}, {"celsius": 600, "log10_per_second": {"r²SCAN+rVV10": 9.9, "HSE06-D3(BJ)": 9.5, "rev-vdW-DF2": 10.5, "RPBE": null}, "spread_in_decades": 1.0}]}, {"of": "Backwards from the path's end over the saddle.", "rates": [{"celsius": 25, "log10_per_second": {"r²SCAN+rVV10": -2.5, "HSE06-D3(BJ)": -7.1, "rev-vdW-DF2": 4.3, "RPBE": 5.2}, "spread_in_decades": 11.4}, {"celsius": 250, "log10_per_second": {"r²SCAN+rVV10": 3.6, "HSE06-D3(BJ)": 1.0, "rev-vdW-DF2": 7.5, "RPBE": 8.0}, "spread_in_decades": 6.5}, {"celsius": 600, "log10_per_second": {"r²SCAN+rVV10": 6.9, "HSE06-D3(BJ)": 5.3, "rev-vdW-DF2": 9.2, "RPBE": 9.5}, "spread_in_decades": 3.9}]}]}, "notes": ["A separate search over sites and conformers found no product of this equation alone that lies more than 0.05 eV below this path's."], "states": {"about": "All of these are r²SCAN+rVV10's, unless a key names another method. An atom's number is its place in the cell, and a bonded neighbour is any atom within about 1.3 times the sum of the covalent radii, which at a saddle can be a mere contact. Energies count from the surface before the step, with any arriving gas far away. An imaginary wavenumber is from DFT's curvature along a direction that the optimiser's model gave, so its size is a lower limit. Atoms' moments are Hirshfeld's. A slab's gap and edges are those of the whole thin slab at its k-points, surface states and underside included, so they aren't the material's own. Those points omit Γ, so they can overstate even the slab's gap, and serve only to compare states. Where a molecule has no bound empty level, its LUMO is a state of its box. The dipole is the whole cell's, and is positive where its positive end is on top.", "in_order": [{"state": "the surface before the step", "is": "a minimum", "bonded_neighbours_Å": {"Mo20": "S16 2.37, S1 2.39, S4 2.39, S33 2.39, S36 2.39"}, "bader_charges_e": {"Mo20": 1.16}, "gap_eV": {"r²SCAN+rVV10": 1.22, "HSE06-D3(BJ)": 1.68}, "band_edges_from_the_vacuum_eV": {"r²SCAN+rVV10": {"highest_filled": -6.06, "lowest_empty": -4.84}, "HSE06-D3(BJ)": {"highest_filled": -6.29, "lowest_empty": -4.61}}, "dipole_e_Å": 0.0}, {"state": "the arriving gas", "is": "a molecule of CCl₄", "lengths_Å": {"Cl49–C48": 1.77}, "bonded_neighbours_Å": {"C48": "Cl50 1.77, Cl51 1.77, Cl49 1.77, Cl52 1.77", "Cl49": "C48 1.77"}, "bader_charges_e": {"C48": 0.54, "Cl49": -0.13}, "homo_lumo_gap_eV": {"r²SCAN+rVV10": 5.31, "HSE06-D3(BJ)": 6.55}}, {"state": "the adsorbed complex", "is": "a minimum off the path, the lowest that was found with the gas whole, which may lie at another site", "energy_eV": -0.4, "lengths_Å": {"Cl49–C48": 1.78, "Cl49–S33": 3.62, "Cl52–S33": 3.62}, "bonded_neighbours_Å": {"S33": "Mo17 2.39, Mo20 2.39, Mo21 2.42", "C48": "Cl51 1.77, Cl52 1.77, Cl50 1.77, Cl49 1.78", "Cl49": "C48 1.78", "Cl52": "C48 1.77"}, "bader_charges_e": {"S33": -0.67, "C48": 0.53, "Cl49": -0.15, "Cl52": -0.13, "sum over the atoms from the gas": -0.01}, "gap_eV": {"r²SCAN+rVV10": 1.22, "HSE06-D3(BJ)": 1.67}, "dipole_e_Å": 0.06}, {"state": "the path's start", "is": "a minimum", "energy_eV": -0.35, "lengths_Å": {"Cl49–C48": 1.78, "Mo20–Cl49": 4.0}}, {"state": "the saddle", "is": "a saddle", "energy_eV": 0.0, "lengths_Å": {"Cl49–C48": 2.1, "Mo20–Cl49": 3.02}, "imaginary_wavenumber_per_cm": 162, "bonded_neighbours_Å": {"Mo20": "S16 2.37, S1 2.39, S4 2.39, S33 2.40, S36 2.40", "C48": "Cl51 1.74, Cl50 1.74, Cl52 1.74, Cl49 2.10", "Cl49": "C48 2.10"}, "bader_charges_e": {"Mo20": 1.23, "C48": 0.44, "Cl49": -0.34, "sum over the atoms from the gas": -0.31}, "gap_eV": {"r²SCAN+rVV10": 0.95, "HSE06-D3(BJ)": 1.35}, "dipole_e_Å": 0.05}, {"state": "the path's end", "is": "a minimum", "energy_eV": -0.84, "lengths_Å": {"Cl49–C48": 3.32, "Mo20–Cl49": 2.75}, "bonded_neighbours_Å": {"Mo20": "S16 2.37, S4 2.37, S1 2.37, S36 2.41, S33 2.41, Cl49 2.75", "C48": "Cl51 1.71, Cl52 1.71, Cl50 1.71", "Cl49": "Mo31 2.49, Mo32 2.49, Mo20 2.75"}, "bader_charges_e": {"Mo20": 1.29, "C48": 0.4, "Cl49": -0.54, "sum over the atoms from the gas": -0.54}, "moments_muB": {"cell": 0.0, "Mo20": 0.62, "C48": -0.55, "Cl51": -0.14, "Cl50": -0.13}, "gap_eV": {"r²SCAN+rVV10": 0.5, "HSE06-D3(BJ)": 1.11}, "dipole_e_Å": 0.09, "other_bonds_since_the_reactants": "Mo31–Cl49 and Mo32–Cl49 formed"}]}, "structures": {"about": "Positions in Å of the reacting groups and the atoms that hold them, with the vacuum along +z. The minima and saddles are r²SCAN+rVV10's. The slab is periodic in its plane, so two bonded atoms may be printed a cell apart.", "the path's start": "S1 -4.76 11.91 6.05; S4 -3.20 9.20 6.05; S16 -6.36 9.18 6.01; Mo20 -4.82 10.07 7.57; Mo31 -6.36 7.40 7.57; Mo32 -7.90 10.07 7.57; S33 -4.82 11.86 9.16; S36 -3.27 9.18 9.16; C48 -6.36 9.20 12.93; Cl49 -6.36 9.18 11.15; Cl50 -4.92 8.36 13.52; Cl51 -7.81 8.39 13.53; Cl52 -6.33 10.88 13.49", "the saddle": "S1 -4.76 11.91 6.05; S4 -3.20 9.21 6.05; S16 -6.35 9.19 6.06; Mo20 -4.80 10.09 7.60; Mo31 -6.35 7.39 7.60; Mo32 -7.91 10.09 7.61; S33 -4.78 11.92 9.15; S36 -3.20 9.19 9.15; C48 -6.36 9.19 12.12; Cl49 -6.36 9.19 10.03; Cl50 -4.92 8.34 12.61; Cl51 -7.82 8.36 12.60; Cl52 -6.35 10.86 12.61", "the path's end": "S1 -4.76 11.91 6.05; S4 -3.15 9.11 6.05; S16 -6.35 9.13 6.15; Mo20 -4.70 10.08 7.56; Mo31 -6.36 7.27 7.69; Mo32 -7.96 10.05 7.69; S33 -4.75 11.86 9.18; S36 -3.18 9.14 9.18; C48 -8.01 8.16 12.21; Cl49 -6.47 9.06 9.42; Cl50 -6.56 7.32 12.55; Cl51 -9.47 7.32 12.48; Cl52 -8.01 9.84 12.56"}, "notes_on_the_results": {"doubts": ["A lower electronic state turned up at the path's end, and was relaxed there. The path itself was followed in a higher one."]}, "run_times": ["search for the step's paths with the learned potential PET-MAD and D3(BJ) (52 atoms): 377 s on 16 vCPUs (AMD EPYC).", "starts for a second search with the learned potential PET-MAD and D3(BJ) (52 atoms): 132 s on 8 vCPUs (AMD EPYC).", "searches for saddles and their ends with a learned potential, and not DFT (52 atoms): 42 s on one shared H100.", "single points on a second search's paths with the learned potential PET-MAD and D3(BJ) (52 atoms): 26 s on 4 vCPUs (AMD EPYC).", "r²SCAN+rVV10 relaxation, with the learned potential PET-MAD choosing the steps, 12 runs (47 to 52 atoms): 34 to 1,472 s each on 16 vCPUs (AMD EPYC, AMD EPYC 9755, Intel Xeon 6975P-C, Intel Xeon Platinum 8259CL).", "r²SCAN+rVV10 single point, with a search for lower electronic states, 15 runs (47 to 52 atoms): 142 to 877 s each on 16 vCPUs (AMD EPYC, AMD EPYC 9755, Intel Xeon 6975P-C, Intel Xeon Platinum 8375C).", "r²SCAN+rVV10 relaxation of a molecule in the DFT code, with the learned potential PET-MAD choosing the steps (5 atoms): 13 s on 8 vCPUs (AMD EPYC).", "r²SCAN+rVV10 single point of a molecule in the DFT code, with a search for lower electronic states (5 atoms): 16 s on 8 vCPUs (AMD EPYC).", "r²SCAN+rVV10 search for saddles and their ends in the DFT code, with the learned potential PET-MAD choosing the steps (52 atoms): 587 s on 16 vCPUs (AMD EPYC).", "rev-vdW-DF2 single point of a molecule in the DFT code, with a search for lower electronic states (5 atoms): 15 s on 8 vCPUs (AMD EPYC).", "RPBE single point of a molecule in the DFT code, with a search for lower electronic states (5 atoms): 16 s on 8 vCPUs (Intel Xeon).", "HSE06-D3(BJ) single point of a molecule in the DFT code, with a search for lower electronic states (5 atoms): 32 s on 8 vCPUs (Intel Xeon).", "rev-vdW-DF2 single point, with a search for lower electronic states (47 atoms): 43 s on 16 vCPUs (AMD EPYC).", "RPBE single point, with a search for lower electronic states (47 atoms): 68 s on 16 vCPUs (AMD EPYC).", "HSE06-D3(BJ) single point, with a search for lower electronic states (47 atoms): 19 s on one H200.", "rev-vdW-DF2 single points on 3 structures in the DFT code, with a search for lower electronic states (52 atoms): 313 s on 16 vCPUs (AMD EPYC).", "RPBE single points on 3 structures in the DFT code, with a search for lower electronic states (52 atoms): 234 s on 16 vCPUs (AMD EPYC).", "HSE06-D3(BJ) single points on 3 structures in the DFT code, with a search for lower electronic states (52 atoms): 62 s on one H200.", "r²SCAN+rVV10 force constants by finite differences in the DFT code, 4 runs (47 to 52 atoms): 231 to 2,160 s each on 16 vCPUs (AMD EPYC).", "r²SCAN+rVV10 force constants by finite differences in the DFT code (5 atoms): 65 s on 8 vCPUs (AMD EPYC)."]}